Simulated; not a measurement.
{"formula": "K2Na2Sm4Nb2O13", "space_group": "C2/c", "property": "effective masses", "method": {"name": "r²SCAN without spin–orbit coupling or phonons, as the bare bands' conductivity masses, averaged over each edge's carriers at 300 K", "program": "Our DFT code and BoltzTraP2 26.3.1"}, "notes": ["A carrier's mass is the harmonic mean over directions.", "The distance to the next band is the least at one k-point, among the states within 0.1 eV of the edge.", "A density-of-states mass gives the effective density of states at 300 K, and can lie under the conductivity mass where a band isn't parabolic.", "Real 4f levels, which are left out, can lie within the gap, and then take the place of a band edge.", "Values are capped at 50 mₑ. A heavier mass is only rough, and the interpolation's noise can make it far too light.", "Coordinates of k are in the reciprocal axes of the conventional cell.", "The remaining notes are on the crystal's structure and ground state.", "Sm is calculated as trivalent, with its 4f electrons held in the core, so their moment and levels are left out. Its PAW file is pslibrary's, regenerated with an added f projector that was set by agreement with VASP.", "Sm's empty 4f level may really lie below the conduction band, and narrow the gap.", "The gap in r²SCAN is usually too narrow, unless a real 4f level lies inside it."], "caution": "Some of these results are doubtful; see the notes after them.", "structure": {"cell": {"a": 24.155, "b": 5.67, "c": 11.223, "beta": 116.48}, "sites": [["K", "8f", 0.2492, 0.0527, 0.1329], ["Na", "8f", 0.159, 0.4627, 0.5232], ["Sm", "8f", 0.0632, 0.0461, 0.9503], ["Sm", "8f", 0.0631, 0.4627, 0.6727], ["Nb", "8f", 0.1515, 0.0337, 0.2833], ["O", "4e", 0, 0.7423, 0.25], ["O", "8f", 0.0011, 0.2514, 0.4759], ["O", "8f", 0.1019, 0.2304, 0.3411], ["O", "8f", 0.1308, 0.1917, 0.639], ["O", "8f", 0.1324, 0.2721, 0.1403], ["O", "8f", 0.1352, 0.2259, 0.8771], ["O", "8f", 0.2357, 0.0639, 0.3764]], "relaxed_in": "r²SCAN", "starting_structure": "a measured one from the Crystallography Open Database"}, "values": {"electron_mass_mₑ": 21, "electron_masses_by_direction_mₑ": {"along c": 11, "along b": 22, "normal to the bc plane": "over 50"}, "electron_density_of_states_mass_mₑ": 13, "effective_density_of_conduction_states_at_300_K_per_cm3": 1.2e+21, "conduction_bottom_at": "zone-boundary point k = (0.5, 0.5, 0)", "distance_to_the_next_conduction_band_eV": 0.0, "hole_mass_mₑ": 3.6, "hole_masses_by_direction_mₑ": {"along b": 1.3, "along c": 14, "normal to the bc plane": "over 50"}, "hole_density_of_states_mass_mₑ": 5.5, "effective_density_of_valence_states_at_300_K_per_cm3": 3.3e+20, "valence_top_at": "Γ", "distance_to_the_next_valence_band_eV": 0.0}, "ground_state": {"method": "r²SCAN", "program": "our DFT code", "energy_above_hull_meV_per_atom": 0, "magnetic_order_without_4f_moments": "none"}, "notes_on_the_results": {"notes": ["Electrons, whose edge lies at the zone-boundary point k = (0.5, 0.5, 0): 11.4 mₑ along c, 21.6 along b and 150 normal to the bc plane, with a harmonic mean of 21.3. Their density-of-states mass, with all bands and valleys, is 13.0 mₑ. At the edge's own wavevector, the next band lies 0.08 eV higher. Among the states within 0.1 eV of the edge, that vertical distance falls to zero.", "Holes, whose edge lies at Γ: 1.33 mₑ along b, 14.0 along c and 810 normal to the bc plane, with a harmonic mean of 3.63. Their density-of-states mass, with all bands and valleys, is 5.52 mₑ. At the edge's own wavevector, the next band lies 0.04 eV lower. Among the states within 0.1 eV of the edge, that vertical distance falls to zero.", "HSE06 puts the conduction bottom at Γ, so the electrons' masses may differ from these."], "on_the_method": {"known_error": "We have no test on bands as narrow as its electrons' and holes', whose masses depend strongly on the functional, and whose real carriers often hop as small polarons."}}, "run_times": {"this_property": ["Our DFT code, r²SCAN single point with band energies, 5 runs (46 atoms, 16 k-points): from 17 s (bands at 28 k-points) to 2.6 min (bands at 320 k-points) on 16 vCPUs (AMD EPYC), summing to 8.1 min.", "BoltzTraP2, band interpolation and Boltzmann transport (46 atoms, 17 bands, 421 irreducible k-points): 5 s on 4 vCPUs (AMD EPYC).", "Together these used 2.2 vCPU-hours."]}}